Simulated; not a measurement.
{"formula": "K2VBr4Cl2", "space_group": "C2/m", "property": "relaxed structure and formation energy", "method": {"name": "r²SCAN+U+rVV10 (U = 1 eV on V)", "program": "dft", "known_error": "On oxides and halides with a U in our tests, it missed measured formation enthalpies by 0.03 eV per atom and volumes by 2% on average. Its competing phases and elements may have used any of our builds. Put on one zero, their energies agreed within 0.13 meV per atom in nine of ten, but about one magnetic run in fifty ended in another state."}, "notes": ["A learned potential took the relaxation's first steps, and DFT finished it. No distortion of lower symmetry was looked for, except any that an order of spins or orbitals brings, so the crystal may be unstable against one.", "The hull is built from a list of measured and predicted phases of these elements, in the same method. Most of those were relaxed by a learned potential and then loosely by DFT, which in a few left the potential's cell as it was.", "The energies of the metals with a U, and of O₂, F₂ and Cl₂, each have a shift that is fitted to measured formation enthalpies.", "The formation energy is relative to bcc K, V's fitted energy, solid Br₂ and Cl₂'s fitted energy.", "Our list of phases has no other structure of this formula, so none was compared.", "Its gap is called direct or indirect in the zone of the magnetic cell, which is twice as large as the crystal's primitive cell and folds its bands.", "In our tests on five chlorides and bromides, the gap in r²SCAN with a U was up to 1.5 eV too narrow.", "r²SCAN+U+rVV10 can choose the wrong magnetic order, or give one to a crystal that really has none.", "A U can give moments to a compound with one d electron that really has none, as it does the metal SrVO₃, and VO₂, whose ions really pair."], "caution": "Some of these results are doubtful; see the notes after them.", "structure": {"cell": {"a": 11.828, "b": 7.376, "c": 7.457, "beta": 129.54}, "sites": [["K", "4i", 0.249, 0, 0.7729], ["V", "2a", 0, 0, 0], ["Br", "8j", 0.0245, 0.2405, 0.2621], ["Cl", "4i", 0.2448, 0, 0.2089]], "relaxed_in": "r²SCAN+U+rVV10 (U = 1 eV on V)", "before_relaxation": {"source": "a calculated one, made by putting other elements into a structure from the Materials Project or the Crystallography Open Database and relaxing it with the learned potential PET-OMat", "space_group": "C2/m", "cell": {"a": 12.325, "b": 7.518, "c": 7.614, "beta": 127.71}, "sites": [["K", "4i", 0.2484, 0, 0.7651], ["V", "2a", 0, 0, 0], ["Br", "8j", 0.0206, 0.2374, 0.2542], ["Cl", "4i", 0.2313, 0, 0.194]]}}, "values": {"formation_energy_eV_per_atom": -1.494, "energy_above_hull_meV_per_atom": 7, "band_gap_eV": 0.86, "gap_is_direct": true, "least_direct_gap_eV": 0.86, "density_g_per_cm3": 3.44, "volume_Å3_per_atom": 27.87, "magnetic_order": "antiferromagnetic", "kind_of_order_is_decided_in_this_method": false, "net_moment_μB_per_formula_unit": 0.0, "dimensions_of_bonding": 3, "is_polar": false, "nearest_neighbours_Å": {"V–Cl": 2.25, "V–Br": 2.52, "K–Cl": 3.28}, "neighbours": {"K": "3 Cl (1 at 3.28 and 2 at 3.69 Å) and 8 Br (4 at 3.44, 2 at 3.53 and 2 at 3.55 Å) [1 more Cl at 4.17 Å]", "V": "2 Cl at 2.25 Å (180° apart) and 4 Br at 2.52 Å [VCl₂Br₄ octahedron]", "Br": "1 V at 2.52 Å and 4 K (2 at 3.44, 1 at 3.53 and 1 at 3.55 Å)", "Cl": "1 V at 2.25 Å and 3 K (1 at 3.28 and 2 at 3.69 Å)"}, "lowest_mixture_of_other_formulas": [{"formula": "K3VCl6", "space_group": "P2_1/c", "share_of_atoms": 0.37, "formation_energy_eV_per_atom": -1.991, "structure_is_by_analogy": true}, {"formula": "K3V2Br9", "space_group": "P6_3/m", "share_of_atoms": 0.259, "formation_energy_eV_per_atom": -1.456, "structure_is_by_analogy": true}, {"formula": "KBr3", "space_group": "Pnma", "share_of_atoms": 0.222, "formation_energy_eV_per_atom": -1.036, "structure_is_by_analogy": true}, {"formula": "VBr3", "space_group": "P-1", "share_of_atoms": 0.148, "formation_energy_eV_per_atom": -1.048, "structure_is_by_analogy": true}], "energy_above_that_mixture_meV_per_atom": 7}, "notes_on_the_results": {"notes": ["The magnetic order is undecided, since the lowest states are too close to rank with confidence.", "Occupations of the d shells' natural orbitals, out of 1 for each spin, with U = 1 eV on V: V, majority 1.00, 0.46, 0.38, 0.22 × 2 and minority 0.37, 0.35, 0.16 × 2, 0.09.", "The electrons with a U may settle in several states, and this is the lowest that a search found in this cell."]}, "run_times": {"relaxation_and_ground_state": ["The learned potential PET-OMat, first guess at the structure, which DFT may not use (9 atoms): 9 s on 4 vCPUs (AMD EPYC).", "r²SCAN+U+rVV10 single point, 7 runs: from 10 s (9 atoms, 72 k-points, light settings) to 59 s (9 atoms, 36 k-points, spin-polarised) on 4 vCPUs, summing to 3.4 min.", "r²SCAN+U+rVV10 single point, 11 runs (spin-polarised): from 4 s (9 atoms, 96 k-points, light settings) to 94 s (18 atoms, 48 k-points, light settings) on 16 vCPUs, summing to 3.1 min.", "r²SCAN+U+rVV10 search for the lowest filling of the orbitals, 2 runs (spin-polarised, light settings): 69 s (18 atoms, 8 k-points) and 2.5 min (9 atoms, 2×2×2 k-mesh) on 4 vCPUs.", "r²SCAN+U+rVV10 relaxation (9 atoms, 4×4×4 k-mesh, spin-polarised, 7 steps): 6 s on one H100 GPU.", "r²SCAN+U+rVV10 single point with band energies (18 atoms, 72 k-points, bands at 147 k-points, spin-polarised): 2.2 min on 16 vCPUs (Intel Xeon).", "r²SCAN+U+rVV10 single point with band energies (18 atoms, 72 k-points, bands at 67 k-points, spin-polarised): 4 s on one H100 GPU.", "Together these used 1.9 vCPU-hours and 9 s of an H100."]}}